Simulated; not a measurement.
{"formula": "La4NiSn8", "space_group": "Pmm2", "property": "surface energy and work function", "of": {"face": "(1 0 0)", "terminations": ["half a plane of La2Sn4, with La2NiSn4 at 2.24 Å beneath it as cut", "half a plane of La2Sn4, with La2NiSn4 at 2.24 Å beneath it as cut"]}, "method": {"name": "r²SCAN on a slab", "program": "dft", "known_error": "In our r²SCAN tests, work functions were 0.2 eV too low on average and up to 0.7 (37 faces of 16 crystals), and five elements' mean surface energies within 21% of measurement; compounds' are untested."}, "notes": ["The slab has no spin, so any moment that Ni would take up at the face is left out.", "The surface stress is rough: in our test on one face of a metal, it went from 0.8 to 1.9 N/m with the mesh and the thickness.", "The cut leaves half of one plane on each side, and a face that ends in a whole plane can have very different values.", "The cut breaks 14.7 La–Sn (3.31 to 3.51 Å), 7.3 Sn–Sn (2.91 to 3.20 Å), 2.4 La–Ni (3.53 Å) and 1.2 Ni–Sn (2.54 Å) bonds per nm², for the two new faces together.", "The slab's two sides end in the same planes, but their atoms may lie differently, so its energy and stress are their means, and any pair of numbers has one for each.", "The slab is bare and stoichiometric. A learned potential (PET-OMat) chose its cut and starting positions, from which r²SCAN relaxed it, with its middle held. A reconstruction may have been missed, and no other thickness was tried.", "The values leave out spin–orbit coupling."], "caution": "Some of these results are doubtful; see the notes after them.", "values": {"mean_surface_energy_J_per_m2": 0.89, "work_function_eV": [3.52, 3.99], "mean_tensile_surface_stress_averaged_over_directions_N_per_m": 0.9, "outer_atoms_move_out_from_slab_middle_A": [{"La": 0.13, "Sn": {"least": -0.75, "greatest": 0.06}}, {"La": 0.09, "Sn": {"least": 0.06, "greatest": 0.23}}]}, "structure": {"cell": {"a": 4.478, "b": 4.564, "c": 17.914}, "sites": [["La", "1a", 0, 0, 0], ["La", "1b", 0, 0.5, 0.5016], ["La", "1c", 0.5, 0, 0.2097], ["La", "1d", 0.5, 0.5, 0.7117], ["Ni", "1a", 0, 0, 0.7947], ["Sn", "1a", 0, 0, 0.3578], ["Sn", "1a", 0, 0, 0.6541], ["Sn", "1b", 0, 0.5, 0.1597], ["Sn", "1b", 0, 0.5, 0.8626], ["Sn", "1c", 0.5, 0, 0.5502], ["Sn", "1c", 0.5, 0, 0.8619], ["Sn", "1d", 0.5, 0.5, 0.0541], ["Sn", "1d", 0.5, 0.5, 0.3536]], "relaxed_in": "r²SCAN", "starting_structure": "a calculated one from the Alexandria database", "slab": {"atoms": 39, "thickness_A": 13.4, "surface_cell": {"a": 4.56, "b": 17.91, "gamma": 90.0}}}, "ground_state": {"method": "r²SCAN", "program": "dft", "energy_above_hull_meV_per_atom": 13, "magnetic_order": "none"}, "notes_on_the_results": {"notes": ["Relaxing forms new Sn–Sn bonds of 3.12 Å in place of severed ones.", "It moves Sn atoms by up to 1.2 Å, so the values are of a face that has rearranged, and may no longer end as it was cut.", "Another cut of this face gives 0.87 J/m², as the mean of its two sides."]}, "run_times": {"this_property": ["The learned potential PET-OMat, first guess at the structure, which DFT may not use (13 atoms): 8 s on 4 vCPUs (Intel Xeon).", "The learned potential PET-OMat, screening and relaxations of candidate slabs, 4 runs (at most 112 atoms): from 44 s (1 face) to 7.5 min (14 faces) on 16 vCPUs (AMD EPYC), summing to 10 min.", "r²SCAN relaxation in a fixed cell, 6 runs (cell with vacuum): from 33 s (13 atoms, 72 k-points, 6 steps) to 9.6 min (39 atoms, 24 k-points, 8 steps) on 16 vCPUs, summing to 25 min.", "r²SCAN single point, 9 runs: from 27 s (13 atoms, 156 k-points, cell with vacuum) to 5.0 min (39 atoms, 52 k-points, cell with vacuum) on 16 vCPUs, summing to 13 min.", "Together these used 13 vCPU-hours.", "These runs were for 6 cuts of its faces together."]}}